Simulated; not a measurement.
{"formula": "Hf3O3N2", "space_group": "Cmcm", "property": "point defect", "of": {"defect": "O on N's site"}, "method": {"name": "DD-RSH-CAM supercell at one k-point, with the atoms held where r²SCAN left them after a search in PBEsol, and corrected for its size", "program": "VASP 6.6.1, with our DFT code for the band gap and the permittivities, and pydefect 0.10.1 for the correction"}, "notes": ["Charges from +1 to −1 were calculated, in a supercell of 80 atoms whose images lie 10.5 Å apart. There, at one mean-value k-point, away from Γ, VASP relaxed ten defect structures with PBEsol, and then, with r²SCAN, the best at each charge that the defect held. A relaxation stops, often at its first step in the second functional, once it is predicted to gain under 4 meV more in the first or 8 meV in the second, and that gain is counted. One that runs out of steps may have up to 50 meV left. The size correction (after Kumagai and Oba) uses a static permittivity of 12 to 22 by axis.", "The remaining notes are on the crystal's structure and ground state.", "The gap in r²SCAN is typically 20 to 30% too narrow, by our tests."], "caution": "Some of these results are doubtful; see the notes after them.", "values": {"stable_charges": null, "transition_levels": null}, "structure": {"cell": {"a": 4.031, "b": 10.51, "c": 10.535}, "sites": [["Hf", "4c", 0, 0.1918, 0.25], ["Hf", "8f", 0, 0.1438, 0.5571], ["O", "4c", 0, 0.7519, 0.25], ["O", "8f", 0, 0.0436, 0.116], ["N", "8f", 0, 0.3008, 0.0789]], "relaxed_in": "r²SCAN", "starting_structure": "a calculated one from the Materials Project"}, "ground_state": {"method": "r²SCAN", "program": "our DFT code", "energy_above_hull_meV_per_atom": 25, "magnetic_order": "none"}, "notes_on_the_results": {"notes": ["VASP then ran DD-RSH-CAM on two of the defect's structures and on the perfect cell, with the atoms held. Those are the states that were stable in r²SCAN or might become so, and the hybrid hasn't tested any other charge. The valence-band top is the perfect cell's highest level, moved by r²SCAN's step from its k-point to the true top, and the gap of 5.4 eV is DD-RSH-CAM's by our DFT code. These values leave out spin–orbit coupling, which hardly changes the ground state's gap. DD-RSH-CAM's share of exact exchange falls from 100% at short range to 20% at long range, which is the inverse of the crystal's electronic permittivity, and is half way between at 0.3 Å. Where a band edge is made of d levels whose shell isn't full, DD-RSH-CAM's gap can be far too wide: by 1 to 3 eV in the monoxides from MnO to NiO (Liu et al., 2020, J. Phys.: Condens. Matter 32, 015502). In our tests it is 0.7 eV too wide in TiO₂, whose shell is empty, and in LiCoO₂, whose cobalt has no moment, it is 6.5 eV where HSE06 gives 4.2.", "Its levels in DD-RSH-CAM aren't settled, since at a charge of 0 a carrier has a wide orbital, which in so small a cell gains up to 0.3 eV too much by exchange with itself.", "Counting from the valence-band top, the study from r²SCAN's energies, in HSE06's gap of 4.6 eV, has (+1/0) at 4.26 eV. That puts (+1/0) 0.32 eV below HSE06's conduction-band bottom. That study's energy at a charge of 0 isn't plain r²SCAN's, whose self-interaction tends to spread a carrier. The trapped electron's energy is taken from its orbital, as calculated in the same structure without that carrier. Not all of that study's levels are settled.", "These further numbers aren't settled. By DD-RSH-CAM's own states, at +1 and 0, (+1/0) lies 0.40 eV below the conduction-band bottom. The energy of so spread an electron depends on the cell. At its one k-point, the perfect crystal's lowest empty level lies 0.11 eV above the conduction-band bottom, and the electron gains up to 0.34 eV by exchange with itself.", "The remaining notes are on the crystal's structure and ground state.", "The crystal lies 25 meV per atom above another structure of this formula, one from our own calculations in space group Cmc2_1."], "on_the_method": {"known_error": "This sort of defect wasn't checked systematically, but donors' levels deeper than 0.1 eV were 0.4 eV from measured ones on average, and anion vacancies' 0.2 eV."}}, "run_times": {"this_property": ["Our DFT code, r²SCAN DFPT permittivity and Born charges with their ground state (16 atoms, 48 k-points, further k-points of its own for the field's response): 32 s on 16 vCPUs (AMD EPYC).", "Our DFT code, RPA@r²SCAN dielectric matrix at one q-point with its ground state (16 atoms, 3 k-points, 931 empty bands, 150 eV screening cutoff): 15 s on 16 vCPUs (AMD EPYC).", "Our DFT code, DD-RSH-CAM single point (16 atoms, 24 k-points): 52 s on 16 vCPUs (AMD EPYC).", "Our DFT code, DD-RSH-CAM's screened stand-in single point with band energies (16 atoms, 24 k-points, bands at 3 k-points): 58 s on 16 vCPUs (AMD EPYC).", "Our DFT code, r²SCAN single point (16 atoms, 48 k-points): 7 s on 4 vCPUs (Intel Xeon).", "Our DFT code, HSE06 single point with band energies (16 atoms, 24 k-points, bands at 3 k-points): 56 s on 16 vCPUs (Intel Xeon).", "Our DFT code, r²SCAN single point with band energies (16 atoms, 96 k-points, bands at 4 k-points): 12 s on 4 vCPUs (Intel Xeon 6975P-C).", "Our DFT code, r²SCAN DFPT Γ-point phonons, permittivity and Born charges with their ground state (16 atoms, 48 k-points, further k-points of its own for the field's response): 60 s on 16 vCPUs (AMD EPYC).", "pydefect, finite-size charge corrections, 18 runs: 1 to 3 s each on 4 vCPUs (AMD EPYC), summing to 36 s.", "Its runs, timed or not, include those on the perfect crystal, and the semilocal search for the defect's structures."]}}